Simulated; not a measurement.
{"formula": "Sc4Zr2Ge3C3", "space_group": "C2/c", "property": "Bader charges", "method": {"name": "r²SCAN, with Bader's analysis of the density", "program": "our DFT code", "known_error": "In our tests on over 100 crystals, our DFT code's and VASP's mean charges of an element differed by 0.01 e in the median, and by about 0.3 e at most, in perchlorates, where our DFT code's match a calculation with all the electrons."}, "notes": ["A Bader charge is not an oxidation state: in a salt it's usually smaller, and in an alloy it also counts how the atoms share the space.", "Our own script averages the atoms' charges, and gives any maximum of the density on a bond between two like atoms of a non-metal or metalloid to those atoms.", "Electrons between the atoms, as in an electride, count as an atom's unless the density has a maximum there."], "structure": {"cell": {"a": 10.077, "b": 5.79, "c": 14.168, "beta": 103.76}, "sites": [["Sc", "8f", 0.1154, 0.0774, 0.0911], ["Sc", "8f", 0.2203, 0.083, 0.409], ["Zr", "8f", 0.0543, 0.4114, 0.9104], ["Ge", "4e", 0, 0.962, 0.25], ["Ge", "8f", 0.1386, 0.3844, 0.2495], ["C", "4c", 0.25, 0.25, 0], ["C", "8f", 0.0811, 0.2596, 0.5011]], "relaxed_in": "r²SCAN", "starting_structure": "a calculated one from the Open Quantum Materials Database"}, "values": {"mean_charges_e": {"Sc": 1.65, "Zr": 1.77, "Ge": -1.18, "C": -2.19}, "mean_basin_volumes_Å3": {"Sc": 10.6, "Zr": 13.6, "Ge": 27.0, "C": 16.8}}, "ground_state": {"method": "r²SCAN", "program": "our DFT code", "energy_above_hull_meV_per_atom": 66, "magnetic_order": "none"}, "run_times": {"this_property": ["Our DFT code, r²SCAN single point with Bader charges (24 atoms, 243 k-points): 43 s on 16 vCPUs (Intel Xeon)."]}}